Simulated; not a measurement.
{"formula": "Y3ScMg4", "space_group": "P4/mmm", "property": "magnetic ground state among collinear orders", "method": {"name": "r²SCAN", "program": "dft", "known_error": "On metals with no moment on V to Ni or in an f shell in our tests, it told rightly whether a magnet has a net moment or is an antiferromagnet in 4 of 7, gave moments to 7 of 18 that have no magnetic order, and made weak magnets' moments several times too large. Its competing phases and elements may have used one too. Put on one zero, their energies agreed within 0.13 meV per atom in nine of ten, but about one magnetic run in fifty ended in another state."}, "notes": ["The moments are spins alone, and a site's is that within a sphere whose radius is about 0.4 of its atom's shortest bond.", "A label such as Y1 counts that element's sites, in the structure's order.", "The polarisation is averaged over about 0.1 eV."], "caution": "Some of these results are doubtful; see the notes after them.", "structure": {"cell": {"a": 3.736, "c": 15.262}, "sites": [["Y", "1a", 0, 0, 0], ["Y", "2g", 0, 0, 0.2577], ["Sc", "1b", 0, 0, 0.5], ["Mg", "2h", 0.5, 0.5, 0.1288], ["Mg", "2h", 0.5, 0.5, 0.3882]], "relaxed_in": "r²SCAN", "starting_structure": "a calculated one from the Alexandria database"}, "values": {"magnetic_order": "ferromagnetic", "kind_of_order_is_decided_in_this_method": false, "net_moment_μB_per_formula_unit": 0.12, "magnetisation_T": 0.007, "site_moments_μB": {"Y1": 0.08, "Y2": 0.07, "Sc": -0.22}, "spin_polarisation_at_fermi_level_percent": 13, "list_of_orders": [{"order": "parallel spins (0.3 μB on only half of the Sc)", "energy_meV_per_magnetic_atom": -1.6}, {"order": "parallel spins", "energy_meV_per_magnetic_atom": 0}, {"order": "parallel spins on Sc with the smaller Sc opposed (0.2 μB on only half of the Sc)", "energy_meV_per_magnetic_atom": 1.8}, {"order": "no moments", "energy_meV_per_magnetic_atom": 7.0}]}, "ground_state": {"method": "r²SCAN", "program": "dft", "energy_above_hull_meV_per_atom": 7}, "notes_on_the_results": {"notes": ["By their coarse meshes of k-points, the list's energies can be several meV off.", "The magnetic order is undecided, since the lowest states are too close to rank with confidence. One of them has a net moment of 0.5 μB per formula unit, and the values are for another. DFT often gives a metal weak moments that the real one lacks, so this one's may not be real.", "This is the lowest state found from seven collinear starts. The list's distances and energies, per Sc, are from rougher runs with fewer k-points, on the structure relaxed from parallel spins. With the two compared states relaxed and with the full k-points, the best other state lies 17.4 meV per Sc higher."]}}